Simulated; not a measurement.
{"formula": "Nb5Se2", "space_group": "I4/mmm", "property": "surface energy and work function", "of": {"face": "(0 0 1)", "termination": "Se, with Nb at 1.18 Å beneath it as cut"}, "method": {"name": "r²SCAN+rVV10 on a slab", "program": "dft", "known_error": "In our r²SCAN tests, work functions were 0.2 eV too low on average and up to 0.7 (37 faces of 16 crystals), and five elements' mean surface energies within 21% of measurement; compounds' are untested."}, "notes": ["The surface stress is rough: in our test on one face of a metal, it went from 0.8 to 1.9 N/m with the mesh and the thickness.", "Layers, chains or molecules can stay where the learned potential left them, with forces under the limit, so the outer atoms' moves are unsure.", "The cut breaks no bond between nearest neighbours.", "The slab is bare and stoichiometric. A learned potential (PET-OMat) chose its cut and starting positions, from which r²SCAN+rVV10 relaxed it. A reconstruction may have been missed, and no other thickness was tried."], "values": {"surface_energy_J_per_m2": 0.27, "cleavage_energy_meV_per_A2": 33.9, "work_function_eV": 4.14, "tensile_surface_stress_averaged_over_directions_N_per_m": 0.3, "outer_atoms_move_out_from_slab_middle_A": {"Se": 0.01}}, "structure": {"cell": {"a": 3.36, "c": 23.393}, "sites": [["Nb", "2a", 0, 0, 0], ["Nb", "4e", 0, 0, 0.1403], ["Nb", "4e", 0, 0, 0.4312], ["Se", "4e", 0, 0, 0.3094]], "relaxed_in": "r²SCAN+rVV10", "starting_structure": "a calculated one, made by putting other elements into a structure from the Materials Project or the Crystallography Open Database and relaxing it with the learned potential PET-OMat", "slab": {"atoms": 7, "thickness_A": 11.7, "surface_cell": {"a": 3.36, "b": 3.36, "gamma": 90.0}}}, "ground_state": {"method": "r²SCAN+rVV10", "program": "dft", "energy_above_hull_meV_per_atom": 14, "magnetic_order": "none"}, "run_times": {"this_property": ["The learned potential PET-OMat, first guess at the structure, which DFT may not use (7 atoms): 6 s on 4 vCPUs (AMD EPYC).", "The learned potential PET-OMat, screening and relaxations of candidate slabs (at most 112 atoms, 14 faces): 4.0 min on 16 vCPUs (AMD EPYC).", "r²SCAN+rVV10 relaxation in a fixed cell (7 atoms, 121 k-points, cell with vacuum, 5 steps): 17 s on 4 vCPUs (AMD EPYC).", "r²SCAN+rVV10 single point (7 atoms, 289 k-points, cell with vacuum): 15 s on 4 vCPUs (AMD EPYC).", "r²SCAN+rVV10 single point (7 atoms, 1,734 k-points): 15 s on 16 vCPUs (AMD EPYC).", "Together these used 71 vCPU-minutes."]}}